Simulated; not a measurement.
{"formula": "Mn5Al8", "space_group": "R3m", "property": "surface energy and work function", "of": {"face": "(0 2 -2 1)", "terminations": ["Mn, with 2 Al (out of 3 Al) at 0.20 Å and 2 Al at 0.77 Å beneath it as cut", "Mn, with Al (out of 3 Al) at 0.23 Å and 2 Mn at 0.58 Å beneath it as cut"]}, "method": {"name": "r²SCAN on a slab", "program": "dft", "known_error": "In our r²SCAN tests on four faces of Fe and Ni, work functions were 0.25 to 1.0 eV too low, and Fe's mean surface energy matched measurement; other magnets' are untested."}, "notes": ["The slab was started in the crystal's magnetic order, and no other was tried at the face.", "The surface stress is rough: in our test on one face of a metal, it went from 0.8 to 1.9 N/m with the mesh and the thickness.", "The moments are sizes, for each element's outermost atoms, however deep those lie. Each is within a sphere whose radius is about 0.4 of its atom's shortest bond, so a change in that bond at the face changes the value by that alone.", "The cut isn't flat, but goes round some atoms.", "The cut breaks 29.0 Al–Al (2.67 to 3.22 Å) and 26.6 Mn–Al (2.56 to 2.78 Å) bonds per nm², for the two new faces together.", "The slab's two sides differ, so its energy and stress are their means, and any pair of numbers is in the order of the terminations.", "The slab is bare and stoichiometric. A learned potential (PET-OMat) chose its cut and starting positions, from which r²SCAN relaxed it, with its middle held. A reconstruction may have been missed, and no other thickness was tried.", "The remaining notes are on the crystal's structure and ground state.", "A real form can lie above another if it is made at high pressure or temperature. DFT can also misrank two forms, as r²SCAN puts rutile above anatase, and hcp Co above bcc.", "r²SCAN can give a metal moments that are too large, or that the real one lacks, and can choose the wrong order.", "r²SCAN's large moments on Mn made several metals' volumes over 5% too large in our tests."], "caution": "The crystal's structure or ground state is in some doubt; see the notes after the results.", "values": {"mean_surface_energy_J_per_m2": 1.62, "work_function_eV": [4.34, 4.13], "mean_tensile_surface_stress_averaged_over_directions_N_per_m": 1.1, "outer_atoms_move_out_from_slab_middle_A": [{"Mn": -0.19}, {"Mn": -0.06}], "moment_within_spheres_of_topmost_atoms_μB": [{"Mn": 3.8}, {"Mn": 3.97}], "their_moment_within_spheres_in_the_crystal_μB": [{"Mn": 2.64}, {"Mn": 3.06}]}, "structure": {"cell": {"a": 12.851, "c": 7.891}, "sites": [["Mn", "3a", 0, 0, 0], ["Mn", "9b", 0.0784, 0.9216, 0.77], ["Mn", "9b", 0.1162, 0.8838, 0.1019], ["Mn", "9b", 0.2153, 0.7847, 0.6256], ["Al", "3a", 0, 0, 0.536], ["Al", "9b", 0.1175, 0.8825, 0.4488], ["Al", "9b", 0.2152, 0.7848, 0.2704], ["Al", "9b", 0.2613, 0.7387, 0.9252], ["Al", "18c", 0.0009, 0.3766, 0.5301]], "relaxed_in": "r²SCAN", "starting_structure": "a calculated one from the Materials Project", "slab": {"atoms": 78, "thickness_A": 13.6, "surface_cell": {"a": 9.09, "b": 9.11, "gamma": 89.8}}}, "ground_state": {"method": "r²SCAN", "program": "dft", "energy_above_hull_meV_per_atom": 107, "magnetic_order": "ferrimagnetic"}, "notes_on_the_results": {"notes": ["Another cut of this face gives 1.53 J/m², as the mean of its two sides.", "The remaining notes are on the crystal's structure and ground state.", "Another structure of this formula, one built by analogy with a form of Fe₅Al₈, in space group I-43m, lies 95 meV per atom below the crystal.", "A non-collinear magnetic order, of which none was calculated, is likely to be lower.", "In its magnetic order, a distortion strains the crystal by up to 0.8% and shifts atoms by up to 0.05 Å, which is averaged out in the structure that is given."]}, "run_times": {"this_property": ["The learned potential PET-OMat, first guess at the structure, which DFT may not use (26 atoms): 8 s on 4 vCPUs (Intel Xeon).", "The learned potential PET-OMat, screening and relaxations of candidate slabs, 4 runs: from 49 s (at most 96 atoms, 1 face) to 3.6 min (at most 183 atoms, 6 faces) on 16 vCPUs (AMD EPYC), summing to 8.1 min.", "r²SCAN relaxation in a fixed cell, 5 runs (spin-polarised, cell with vacuum): from 21 min (52 atoms, 25 k-points, 7 steps) to 60 min (78 atoms, 16 k-points, 6 steps) on 16 vCPUs (AMD EPYC), summing to 3.1 h.", "r²SCAN single point, 6 runs (spin-polarised): from 5.8 min (26 atoms, 539 k-points) to 15 min (52 atoms, 49 k-points, cell with vacuum) on 16 vCPUs (AMD EPYC), summing to 59 min.", "r²SCAN single point, 2 runs (78 atoms, 36 k-points, spin-polarised, cell with vacuum): 17 min each on 32 vCPUs (AMD EPYC).", "Together these used 86 vCPU-hours.", "These runs were for 5 cuts of its faces together."]}}